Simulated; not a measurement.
{"formula": "PbSO3", "space_group": "P2_1/m", "property": "band gap under pressure", "method": {"name": "r²SCAN, from cells of slightly less and more volume with the shape and atoms relaxed, at 0 K", "program": "dft", "known_error": "In our tests of r²SCAN on nine mostly stiff crystals without moments, the gap's dE/d ln V was on average 1.0 eV from the measured one and its dE/dP 7 meV per GPa, though a soft crystal's error per GPa can be many times that."}, "notes": ["The slopes leave out spin–orbit coupling, which can change them.", "The remaining notes are on the crystal's structure and ground state.", "The gap in r²SCAN is typically 20 to 30% too narrow, by our tests.", "With spin–orbit coupling a gap in r²SCAN is usually too narrow, so it needn't be nearer the real one than the gap without."], "values": {"gap_slope_with_pressure_meV_per_GPa": 55.9, "gap_slope_with_log_volume_eV": -3.27, "least_direct_gap_slope_with_log_volume_eV": -3.27, "hydrostatic_bulk_modulus_GPa": 58.4}, "structure": {"cell": {"a": 4.514, "b": 5.345, "c": 6.351, "beta": 105.86}, "sites": [["Pb", "2e", 0.1439, 0.25, 0.2777], ["S", "2e", 0.412, 0.25, 0.8262], ["O", "2e", 0.7625, 0.25, 0.8665], ["O", "4f", 0.301, 0.0243, 0.6743]], "relaxed_in": "r²SCAN", "starting_structure": "a measured one from the Crystallography Open Database"}, "ground_state": {"method": "r²SCAN", "program": "dft", "energy_above_hull_meV_per_atom": 100, "band_gap_eV": 3.75, "band_gap_with_spin_orbit_eV": 3.16, "magnetic_order": "none"}, "notes_on_the_results": {"notes": ["With 2% less and more volume (steps of 0.02 in ln V), and the shape and atoms relaxed, the pressure changes by +1.27 and −1.07 GPa, which is a bulk modulus of 58.4 GPa. Each 1% of volume changes a by 0.29%, b by 0.27% and c by 0.53%, and the angles too.", "The r²SCAN gap changes by +69 meV when squeezed and by −62 meV when stretched, so dE/d ln V is −3.27 eV and dE/dP is 55.9 meV per GPa.", "The gap stays direct, so the least direct gap has nearly the same slope."]}, "run_times": {"this_property": ["r²SCAN relaxation in a fixed cell, 7 runs (10 atoms, 240 k-points): from 6 s (1 step) to 33 s (7 steps) on 16 vCPUs, summing to 2.0 min.", "r²SCAN single point with band energies, 3 runs (10 atoms, 60 k-points): from 7 s (bands at 72 k-points) to 8 s (bands at 71 k-points) on 4 vCPUs (AMD EPYC), summing to 23 s.", "Together these used 33 vCPU-minutes."]}}